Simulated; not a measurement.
{"formula": "LaZrSb", "space_group": "P4/nmm", "property": "a calculation that gave no result", "of": {"calculation": "magnetocrystalline anisotropy", "settings": {"functional": "r2SCAN", "self-consistent": false}}, "method": {"name": "magnetocrystalline anisotropy, for the crystal as relaxed in r²SCAN+rVV10", "program": "dft"}, "notes": ["The remaining notes are on the crystal's structure and ground state.", "r²SCAN+rVV10 can give a metal moments that are too large, or that the real one lacks, and can choose the wrong order."], "caution": "The crystal's structure or ground state is in some doubt; see the notes after the results.", "structure": {"origin_choice": 2, "cell": {"a": 4.394, "c": 8.727}, "sites": [["La", "2c", 0.25, 0.25, 0.3567], ["Zr", "2a", 0.75, 0.25, 0], ["Sb", "2c", 0.25, 0.25, 0.7601]], "relaxed_in": "r²SCAN+rVV10", "starting_structure": "a calculated one from the Alexandria database"}, "ground_state": {"method": "r²SCAN+rVV10", "program": "dft", "energy_above_hull_meV_per_atom": 34, "magnetic_order": "ferromagnetic", "kind_of_order_is_decided_in_this_method": false}, "notes_on_the_results": {"notes": ["The anisotropy is not settled, since the spins' response to spin–orbit coupling could not be solved.", "The remaining notes are on the crystal's structure and ground state.", "The magnetic order is undecided, since the lowest states are too close to rank with confidence."]}, "run_times": {"this_calculation": ["r²SCAN single point with force-theorem magnetic anisotropy, stopped by an error (6 atoms, 216 k-points, spin-polarised): 24 s on 16 vCPUs (AMD EPYC)."]}}